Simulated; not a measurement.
{"formula": "CuSe", "space_group": "Cmcm", "property": "band gap", "method": {"name": "HSE06, without phonons or spin–orbit coupling", "program": "dft", "known_error": "In our tests HSE06 closed several narrow gaps, of up to 0.3 eV, and an optical one of 0.75 eV. A zero can also be false where the real crystal has a lower symmetry."}, "notes": ["The calculation keeps the crystal's symmetry, so it could miss a gap that needs orbitals or charges to order, or atoms to pair.", "The remaining notes are on the crystal's structure and ground state.", "A real form can lie above another if it is made at high pressure or temperature. DFT can also misrank two forms, as r²SCAN puts rutile above anatase, and hcp Co above bcc."], "values": {"band_gap_eV": 0.0}, "structure": {"cell": {"a": 3.933, "b": 6.993, "c": 17.148}, "sites": [["Cu", "4c", 0, 0.081, 0.25], ["Cu", "8f", 0, 0.1522, 0.6112], ["Se", "4c", 0, 0.7538, 0.25], ["Se", "8f", 0, 0.4857, 0.5699]], "relaxed_in": "r²SCAN", "starting_structure": "a calculated one from the Materials Project"}, "ground_state": {"method": "r²SCAN", "program": "dft", "energy_above_hull_meV_per_atom": 19, "band_gap_eV": 0.0, "magnetic_order": "none"}, "notes_on_the_results": {"notes": ["The remaining notes are on the crystal's structure and ground state.", "The crystal lies 19 meV per atom above another structure of this formula, one from our own calculations in space group P-3m1."]}, "run_times": {"this_property": ["HSE06 single point with band energies (12 atoms, 60 k-points, bands at 7 k-points): 44 min on 16 vCPUs (AMD EPYC).", "HSE06 single point (12 atoms, 60 k-points): 18 min on 16 vCPUs (AMD EPYC).", "Together these used 16 vCPU-hours."]}}